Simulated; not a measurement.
{"formula": "TiPt3Ga", "space_group": "C2/c", "property": "relaxed structure and formation energy", "method": {"name": "r²SCAN", "program": "our DFT code", "known_error": "On alloys and other crystals with few anions or none in our tests, it missed measured formation enthalpies by 0.05 eV per atom and volumes by 1.5% on average. Its competing phases and elements may have used any of our builds. Put on one zero, their energies agreed within 0.13 meV per atom in nine of ten, but about one magnetic run in fifty ended in another state."}, "notes": ["A learned potential took the relaxation's first steps, and DFT finished it. No distortion of lower symmetry was looked for, except any that an order of spins or orbitals brings, so the crystal may be unstable against one.", "The values with spin–orbit coupling rest on a further run, with no atom moved. All the others leave it out. In our tests on six compounds, our DFT code and VASP differed by 0.01 eV per atom on average in the coupling's effect on the formation energy.", "The hull is built from a list of measured and predicted phases of these elements, in the same method. Most of those were relaxed by a learned potential and then loosely by DFT, which in a few left the potential's cell as it was.", "In our tests the cohesive energies of 22 transition metals missed by 0.4 eV per atom on average, and a compound carries its elements' errors in proportion.", "The states at the Fermi level are averaged over about 0.1 eV.", "A label such as Pt1 counts that element's sites, in the structure's order.", "The formation energy is relative to ω-Ti (lower in r²SCAN than its usual form), fcc Pt and α-Ga.", "Our list of phases has no other structure of this formula, so none was compared."], "values": {"formation_energy_eV_per_atom": -0.838, "energy_above_hull_meV_per_atom": 37, "cohesive_energy_eV_per_atom": 5.75, "band_gap_eV": 0.0, "states_at_fermi_level_per_eV_per_atom": 0.38, "unenhanced_sommerfeld_coefficient_mJ_per_K2_per_mol_of_atoms": 0.89, "density_g_per_cm3": 15.52, "volume_Å3_per_atom": 15.04, "magnetic_order": "none", "formation_energy_with_spin_orbit_eV_per_atom": -0.81, "band_gap_with_spin_orbit_eV": 0.0, "states_at_fermi_level_with_spin_orbit_per_eV_per_atom": 0.39, "dimensions_of_bonding": 3, "is_polar": false, "nearest_neighbours_Å": {"Pt–Ga": 2.62, "Ti–Pt": 2.63}, "neighbours": {"Ti": "9 Pt at 2.63 to 2.92 Å and 3 Ga (2 at 2.82 and 1 at 3.06 Å) [cuboctahedron]", "Pt1": "3 Ga (2 at 2.62 and 1 at 2.95 Å), 2 Ti at 2.63 Å and 7 Pt at 2.77 to 2.89 Å [cuboctahedron]", "Pt2": "4 Ti (2 at 2.76 and 2 at 2.77 Å), 4 Pt (1 at 2.77, 1 at 2.81 and 2 at 2.82 Å) and 4 Ga (2 at 2.78 and 2 at 2.79 Å) [cuboctahedron]", "Pt3": "2 Ga at 2.64 Å, 3 Ti (2 at 2.66 and 1 at 2.92 Å) and 7 Pt at 2.81 to 2.86 Å [cuboctahedron]", "Ga": "9 Pt at 2.62 to 2.95 Å and 3 Ti (2 at 2.82 and 1 at 3.06 Å) [cuboctahedron]"}, "lowest_mixture_of_other_formulas": [{"formula": "PtGa", "space_group": "P6_3/mmc", "share_of_atoms": 0.4, "formation_energy_eV_per_atom": -0.708, "structure_is_from": "Alexandria"}, {"formula": "Ti3Pt5", "space_group": "Ibam", "share_of_atoms": 0.4, "formation_energy_eV_per_atom": -1.021, "structure_is_from": "the Materials Project"}, {"formula": "TiPt3", "space_group": "P6_3/mmc", "share_of_atoms": 0.2, "formation_energy_eV_per_atom": -0.919, "structure_is_from": "the Materials Project"}], "energy_above_that_mixture_meV_per_atom": 37}, "structure": {"cell": {"a": 4.635, "b": 14.511, "c": 4.633, "beta": 105.19}, "sites": [["Ti", "4e", 0, 0.1456, 0.25], ["Pt", "4e", 0, 0.5596, 0.25], ["Pt", "4e", 0, 0.7507, 0.25], ["Pt", "4e", 0, 0.9442, 0.25], ["Ga", "4e", 0, 0.3564, 0.25]], "relaxed_in": "r²SCAN", "before_relaxation": {"source": "a calculated one from the Alexandria database", "space_group": "C2/c", "cell": {"a": 4.683, "b": 14.568, "c": 4.68, "beta": 105.53}, "sites": [["Ti", "4e", 0, 0.1451, 0.25], ["Pt", "4e", 0, 0.5593, 0.25], ["Pt", "4e", 0, 0.7509, 0.25], ["Pt", "4e", 0, 0.945, 0.25], ["Ga", "4e", 0, 0.3559, 0.25]]}}, "notes_on_the_results": {"notes": ["No lower state came from starting with parallel or opposed spins."]}, "run_times": {"relaxation_and_ground_state": ["The learned potential PET-MAD, first guess at the structure, which DFT may not use (10 atoms): 16 s on 4 vCPUs (Intel Xeon).", "Our DFT code, r²SCAN single point, 2 runs (10 atoms): 13 s (60 k-points, spin-polarised) and 13 s (240 k-points, light settings) on 4 vCPUs (AMD EPYC).", "Our DFT code, r²SCAN single point, 9 runs: from 7 s (10 atoms, 240 k-points, spin-polarised, light settings) to 32 s (20 atoms, 120 k-points, spin-polarised, light settings) on 16 vCPUs (AMD EPYC), summing to 2.2 min.", "Our DFT code, r²SCAN relaxation, 2 runs (10 atoms): 13 s (240 k-points, 5 steps) and 24 s (675 k-points, 4 steps) on 16 vCPUs (AMD EPYC).", "Our DFT code, r²SCAN single point with band energies (10 atoms, 336 k-points, bands at 481 k-points): 21 s on 16 vCPUs (AMD EPYC).", "Our DFT code, r²SCAN single point with density of states (10 atoms, 135 k-points, 1,080-point k-mesh for the density of states): 15 s on 16 vCPUs (AMD EPYC).", "Our DFT code, r²SCAN+SOC single point with density of states (10 atoms, 135 k-points, 1,080-point k-mesh for the density of states): 48 s on 16 vCPUs (AMD EPYC).", "Together these used 70 vCPU-minutes."]}}